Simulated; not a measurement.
{"formula": "KAcSe4", "space_group": "P4/nbm", "property": "electric field gradients and quadrupole couplings", "method": {"name": "r²SCAN+rVV10", "program": "dft", "known_error": "In our tests on 74 crystals, 83 quadrupole couplings of various elements lay typically 10% from the measured ones, and within 25% four times in five, though small ones can be far off."}, "notes": ["The gradients are for atoms at rest. Vzz is the tensor's principal value of largest size. A coupling is the size of eQVzz/h, for the isotope's tabulated quadrupole moment Q (Stone, IAEA, INDC(NDS)-0833, 2021).", "We haven't compared a gradient at Ac with measurement, so the known error doesn't cover it.", "The values leave out spin–orbit coupling.", "The remaining notes are on the crystal's structure and ground state.", "The gap in r²SCAN+rVV10 is typically 20 to 30% too narrow, by our tests."], "values": {"sites": {"K": {"Vzz_1e21_V_per_m2": -0.34, "asymmetry": 0.0, "Vzz_axis": "along c", "isotope": "39K", "quadrupole_coupling_size_MHz": 0.49, "highest_NQR_line_MHz": 0.245}, "Ac": {"Vzz_1e21_V_per_m2": 1.43, "asymmetry": 0.0}, "Se": {"Vzz_1e21_V_per_m2": 56.8, "asymmetry": 0.03}}}, "structure": {"origin_choice": 2, "cell": {"a": 6.534, "c": 8.395}, "sites": [["K", "2a", 0.25, 0.25, 0], ["Ac", "2b", 0.25, 0.25, 0.5], ["Se", "8m", 0.1203, 0.8797, 0.2716]], "relaxed_in": "r²SCAN+rVV10", "starting_structure": "a guess, made by putting other elements into another crystal's structure, and relaxing or resizing it with learned potentials"}, "ground_state": {"method": "r²SCAN+rVV10", "program": "dft", "energy_above_hull_meV_per_atom": 25, "magnetic_order": "none"}, "run_times": {"this_property": ["r²SCAN+rVV10 single point with electric field gradients (12 atoms, 96 k-points): 27 s on 4 vCPUs (Intel Xeon)."]}}